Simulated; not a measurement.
{"formula": "Ag3ZrF7", "space_group": "Cm", "property": "effective masses", "method": {"name": "r²SCAN without spin–orbit coupling or phonons, as the bare bands' conductivity masses, averaged over each edge's carriers at 300 K", "program": "The DFT code and BoltzTraP2 26.3.1", "known_error": "We have no test on bands as narrow as its holes', whose masses depend strongly on the functional, and whose real carriers often hop as small polarons, while in our tests the electrons' masses of 12 semiconductors were 8% off HSE06's."}, "notes": ["A carrier's mass is the harmonic mean over directions.", "The distance to the next band is the least at one k-point, among the states within 0.1 eV of the edge.", "Values are capped at 50 mₑ. A heavier mass is only rough, and the interpolation's noise can make it far too light.", "Coordinates of k are in the reciprocal axes of the conventional cell.", "The remaining notes are on the crystal's structure and ground state.", "r²SCAN puts Cu's and Ag's filled d levels too high, so such a compound's gap is typically 1 to 2 eV too narrow, and can close."], "values": {"electron_mass_mₑ": 0.71, "electron_masses_by_direction_mₑ": {"at 5° from the normal to the bc plane": 0.59, "along b": 0.74, "at 5° from c": 0.83}, "electron_density_of_states_mass_mₑ": 0.71, "effective_density_of_conduction_states_at_300_K_per_cm3": 1.5e+19, "conduction_bottom_at": "Γ", "distance_to_the_next_conduction_band_eV": 2.68, "hole_mass_mₑ": 12, "hole_masses_by_direction_mₑ": {"at 4° from a": 4.4, "at 4° from the normal to the ab plane": "over 50", "along b": "over 50"}, "hole_density_of_states_mass_mₑ": 22, "effective_density_of_valence_states_at_300_K_per_cm3": 2.6e+21, "valence_top_at": "zone-boundary point k = (0, 1, 0)", "distance_to_the_next_valence_band_eV": 0.01}, "structure": {"cell": {"a": 7.73, "b": 7.612, "c": 6.272, "beta": 119.99}, "sites": [["Ag", "2a", 0, 0, 0], ["Ag", "4b", 0.0103, 0.214, 0.6062], ["Zr", "2a", 0.5563, 0, 0.1073], ["F", "2a", 0.3392, 0, 0.2043], ["F", "2a", 0.6304, 0, 0.8292], ["F", "2a", 0.8697, 0, 0.2804], ["F", "4b", 0.1453, 0.2884, 0.338], ["F", "4b", 0.3651, 0.1892, 0.8626]], "relaxed_in": "r²SCAN", "starting_structure": "a calculated one from the Alexandria database"}, "ground_state": {"method": "r²SCAN", "program": "dft", "energy_above_hull_meV_per_atom": 15, "magnetic_order": "none"}, "notes_on_the_results": {"notes": ["Holes, whose edge lies at the zone-boundary point k = (0, 1, 0): 4.37 mₑ at 4° from a, 64 at 4° from the normal to the ab plane and 98 along b, with a harmonic mean of 11.8. Their density-of-states mass, with all bands and valleys, is 21.8 mₑ. At the edge's own wavevector, the next band lies 0.16 eV lower. Among the states within 0.1 eV of the edge, that vertical distance falls to about 0.01 eV."]}, "run_times": {"this_property": ["r²SCAN single point with band energies, 2 runs (11 atoms, 60 k-points): 10 s (bands at 1 k-point) and 22 s (bands at 97 k-points) on 4 vCPUs (AMD EPYC).", "r²SCAN single point with band energies, 4 runs (11 atoms, 60 k-points): from 12 s (bands at 165 k-points) to 23 s (bands at 320 k-points) on 16 vCPUs (AMD EPYC), summing to 69 s.", "BoltzTraP2, band interpolation and Boltzmann transport (11 atoms, 6 bands, 525 irreducible k-points): 11 s on 4 vCPUs (Intel Xeon).", "Together these used 21 vCPU-minutes."]}}